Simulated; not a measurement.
{"formula": "AgGeF5", "space_group": "C2/c", "property": "refractive index and optical absorption", "method": {"name": "r²SCAN by independent particles, moved to HSE06's gap, without excitons, local fields, phonons or spin–orbit coupling", "program": "dft", "known_error": "In our tests on 54 crystals with direct gaps over 1.2 eV, it missed the refractive index measured below the gap by 3% on average, while Abbe numbers were about a quarter too high, and absorption near the edge was often only half the measured."}, "notes": ["The onsets rest on HSE06's gap, which is too narrow in such halides, and leave out excitons, which lower a real edge and so take back part of that error. In our tests on five, that gap lay from 1.5 eV under the measured edge of absorption to 0.3 above it.", "The remaining notes are on the crystal's structure and ground state.", "r²SCAN puts Cu's and Ag's filled d levels too high, so such a compound's gap is typically 1 to 2 eV too narrow, and can close."], "caution": "Some of these results are doubtful; see the notes after them.", "values": {"refractive_index_at_long_wavelengths": 1.47, "electronic_permittivity": 2.15, "refractive_index_at_589_nm": 1.48, "refractive_index_at_589_nm_by_polarisation": {"nearly perpendicular to the bc plane": 1.47, "along b": 1.48, "at 9° from c": 1.48}, "birefringence_at_long_wavelengths": 0.013, "birefringence_at_589_nm": 0.014, "abbe_number": 70, "onset_of_direct_absorption_at_1_per_μm_eV": 5.02, "onset_above_band_gap_eV": 0.65, "onset_of_direct_absorption_at_10_per_μm_eV": 7.88, "direct_absorption_at_589_nm_per_μm": 0, "efficiency_of_an_ideal_solar_cell_0.5_μm_thick_by_direct_absorption_percent": 0.0}, "structure": {"cell": {"a": 8.559, "b": 9.719, "c": 6.117, "beta": 125.13}, "sites": [["Ag", "4e", 0, 0.1296, 0.25], ["Ge", "4c", 0.25, 0.25, 0], ["F", "4e", 0, 0.6821, 0.25], ["F", "8f", 0.1588, 0.0887, 0.0122], ["F", "8f", 0.2378, 0.3068, 0.2651]], "relaxed_in": "r²SCAN", "starting_structure": "a calculated one from the Alexandria database"}, "ground_state": {"method": "r²SCAN", "program": "dft", "energy_above_hull_meV_per_atom": 0, "magnetic_order": "none"}, "notes_on_the_results": {"notes": ["Every transition is moved up by 1.55 eV, which makes the least direct gap 4.41 eV, as in HSE06. The band gap in HSE06 is 4.37 eV, and without phonons nothing is absorbed between the two.", "The transition across r²SCAN's least direct gap, at Γ, is forbidden or nearly so: its Kane energy 2|p|²/m is under 0.01 eV. No transition at that point up to 3.0 eV higher has a mean Kane energy of 1 eV.", "Direct absorption that is under 1 per μm, but can still matter in a thick piece, begins at the least direct gap of 4.41 eV.", "Some polarisation reaches 1 per μm at 4.87 eV, and at 5.59 eV all of them do, a spread of 0.72 eV. The first polarisation lies at 59° from c and the last at 19° from a, 86° apart.", "Spin–orbit coupling, which is left out, narrows the least direct gap by 0.14 eV, and may move the onsets by as much."]}, "run_times": {"this_property": ["HSE06 single point with band energies (14 atoms, 48 k-points, bands at 5 k-points): 27 s on 16 vCPUs (AMD EPYC).", "r²SCAN single point with independent-particle optics, 2 runs (14 atoms, 80 k-points): 21 s (1 k-point for the optics, 23 empty bands) and 4.2 min (45 empty bands) on 4 vCPUs (AMD EPYC).", "Together these used 26 vCPU-minutes."]}}